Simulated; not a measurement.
{"formula": "Ca5Al2Si3O14", "space_group": "C2/c", "property": "infrared spectrum", "method": {"name": "r²SCAN, from the harmonic vibrations at Γ and the Born charges", "program": "dft", "known_error": "In our tests of r²SCAN on 200 measured infrared and Raman lines of 41 crystals, half of the frequencies were within 1.6% and nine in ten within 7%, soft ones worst, but no intensity was compared with a measurement."}, "notes": ["By symmetry, the optical modes are 34Ag + 35Bg, seen in Raman spectra alone; and 36Au + 36Bu, seen in infrared spectra alone.", "Only a few kinds of bond are examined in naming a mode's motion, so it may also stretch others.", "The lines are at their harmonic, transverse frequencies. Stability away from Γ wasn't calculated. Intensities are areas, averaged over directions and for a mole of the formula as it's written. A relative one has the largest as 100, and is null where symmetry forbids the line. Brackets give the direction of the field that is absorbed. Only the main shares of the kinetic energy are given.", "The remaining notes are on the crystal's structure and ground state.", "The gap in r²SCAN is typically 20 to 30% too narrow, by our tests."], "caution": "Some of these results are doubtful; see the notes after them.", "structure": {"cell": {"a": 9.044, "b": 5.173, "c": 21.584, "beta": 97.98}, "sites": [["Ca", "4e", 0, 0.1865, 0.25], ["Ca", "8f", 0.096, 0.2501, 0.5403], ["Ca", "8f", 0.2057, 0.2555, 0.861], ["Al", "8f", 0.0518, 0.245, 0.4018], ["Si", "4c", 0.25, 0.25, 0], ["Si", "8f", 0.1428, 0.2622, 0.684], ["O", "8f", 0.0371, 0.0357, 0.6477], ["O", "8f", 0.0626, 0.4652, 0.1605], ["O", "8f", 0.1035, 0.2243, 0.0487], ["O", "8f", 0.135, 0.4726, 0.9485], ["O", "8f", 0.1632, 0.2053, 0.7569], ["O", "8f", 0.1721, 0.0145, 0.4536], ["O", "8f", 0.2, 0.2547, 0.3453]], "relaxed_in": "r²SCAN", "starting_structure": "a calculated one from the Materials Cloud three-dimensional crystals database, as copied in the data set Massive Atomic Diversity"}, "values": {"infrared_active_lines": 72, "strongest_line_cm-1": 476, "its_intensity_km_per_mol": 2081, "total_intensity_km_per_mol": 19386, "highest_polar_longitudinal_frequency_cm-1": 1139, "lines": [{"frequency_cm-1": 62, "symmetry": "Bg", "relative_intensity": null, "raman_active": true, "kinetic_energy": "O 47%, Ca 38%"}, {"frequency_cm-1": 64, "symmetry": "Bu (⊥ b)", "relative_intensity": 0, "raman_active": false, "kinetic_energy": "Ca 41%, O 35%"}, {"frequency_cm-1": 65, "symmetry": "Au (∥ b)", "relative_intensity": 0, "raman_active": false, "kinetic_energy": "Ca 41%, O 34%"}, {"frequency_cm-1": 79, "symmetry": "Ag", "relative_intensity": null, "raman_active": true, "kinetic_energy": "O 46%, Ca 33%, Si 17%", "motion": "shifts SiO₄ groups"}, {"frequency_cm-1": 92, "symmetry": "Bu (⊥ b)", "relative_intensity": 2, "raman_active": false, "kinetic_energy": "Ca 53%, O 41%"}, {"frequency_cm-1": 97, "symmetry": "Ag", "relative_intensity": null, "raman_active": true, "kinetic_energy": "O 78%"}, {"frequency_cm-1": 102, "symmetry": "Bg", "relative_intensity": null, "raman_active": true, "kinetic_energy": "O 79%"}, {"frequency_cm-1": 118, "symmetry": "Bg", "relative_intensity": null, "raman_active": true, "kinetic_energy": "O 76%, Ca 17%"}, {"frequency_cm-1": 121, "symmetry": "Au (∥ b)", "relative_intensity": 3, "raman_active": false, "kinetic_energy": "Ca 45%, O 44%"}, {"frequency_cm-1": 125, "symmetry": "Ag", "relative_intensity": null, "raman_active": true, "kinetic_energy": "O 84%"}, {"frequency_cm-1": 128, "symmetry": "Au (∥ b)", "relative_intensity": 0, "raman_active": false, "kinetic_energy": "O 64%, Ca 22%"}, {"frequency_cm-1": 128, "symmetry": "Bg", "relative_intensity": null, "raman_active": true, "kinetic_energy": "O 48%, Ca 35%"}, {"frequency_cm-1": 137, "symmetry": "Au (∥ b)", "relative_intensity": 0, "raman_active": false, "kinetic_energy": "O 39%, Ca 38%"}, {"frequency_cm-1": 138, "symmetry": "Bu (⊥ b)", "relative_intensity": 31, "raman_active": false, "kinetic_energy": "O 53%, Ca 36%"}, {"frequency_cm-1": 142, "symmetry": "Bu (⊥ b)", "relative_intensity": 2, "raman_active": false, "kinetic_energy": "O 58%, Ca 29%"}, {"frequency_cm-1": 147, "symmetry": "Ag", "relative_intensity": null, "raman_active": true, "kinetic_energy": "O 62%, Ca 32%"}, {"frequency_cm-1": 147, "symmetry": "Bg", "relative_intensity": null, "raman_active": true, "kinetic_energy": "O 52%, Ca 46%"}, {"frequency_cm-1": 156, "symmetry": "Ag", "relative_intensity": null, "raman_active": true, "kinetic_energy": "O 78%, Ca 18%"}, {"frequency_cm-1": 164, "symmetry": "Bg", "relative_intensity": null, "raman_active": true, "kinetic_energy": "Ca 44%, O 39%"}, {"frequency_cm-1": 173, "symmetry": "Au (∥ b)", "relative_intensity": 24, "raman_active": false, "kinetic_energy": "O 76%, Ca 20%", "motion": "turns SiO₄ groups"}, {"frequency_cm-1": 173, "symmetry": "Bu (⊥ b)", "relative_intensity": 0, "raman_active": false, "kinetic_energy": "O 58%, Ca 38%"}, {"frequency_cm-1": 174, "symmetry": "Bg", "relative_intensity": null, "raman_active": true, "kinetic_energy": "O 63%, Ca 33%"}, {"frequency_cm-1": 177, "symmetry": "Ag", "relative_intensity": null, "raman_active": true, "kinetic_energy": "Ca 81%, O 15%"}, {"frequency_cm-1": 178, "symmetry": "Au (∥ b)", "relative_intensity": 9, "raman_active": false, "kinetic_energy": "Ca 66%, O 31%"}, {"frequency_cm-1": 186, "symmetry": "Bu (⊥ b)", "relative_intensity": 1, "raman_active": false, "kinetic_energy": "O 68%, Ca 31%", "motion": "turns SiO₄ groups"}, {"frequency_cm-1": 187, "symmetry": "Au (∥ b)", "relative_intensity": 0, "raman_active": false, "kinetic_energy": "O 63%, Ca 36%", "motion": "turns SiO₄ groups"}, {"frequency_cm-1": 192, "symmetry": "Ag", "relative_intensity": null, "raman_active": true, "kinetic_energy": "O 48%, Ca 47%"}, {"frequency_cm-1": 194, "symmetry": "Bg", "relative_intensity": null, "raman_active": true, "kinetic_energy": "O 48%, Ca 45%"}, {"frequency_cm-1": 207, "symmetry": "Au (∥ b)", "relative_intensity": 10, "raman_active": false, "kinetic_energy": "Ca 64%, O 34%"}, {"frequency_cm-1": 207, "symmetry": "Bu (⊥ b)", "relative_intensity": 11, "raman_active": false, "kinetic_energy": "Ca 72%, O 24%"}, {"frequency_cm-1": 212, "symmetry": "Bg", "relative_intensity": null, "raman_active": true, "kinetic_energy": "Ca 88%"}, {"frequency_cm-1": 213, "symmetry": "Bu (⊥ b)", "relative_intensity": 8, "raman_active": false, "kinetic_energy": "Ca 66%, O 32%"}, {"frequency_cm-1": 213, "symmetry": "Au (∥ b)", "relative_intensity": 11, "raman_active": false, "kinetic_energy": "Ca 70%, O 27%"}, {"frequency_cm-1": 215, "symmetry": "Bg", "relative_intensity": null, "raman_active": true, "kinetic_energy": "Ca 69%, O 29%"}, {"frequency_cm-1": 215, "symmetry": "Ag", "relative_intensity": null, "raman_active": true, "kinetic_energy": "Ca 78%, O 22%"}, {"frequency_cm-1": 218, "symmetry": "Ag", "relative_intensity": null, "raman_active": true, "kinetic_energy": "Ca 82%"}, {"frequency_cm-1": 220, "symmetry": "Bu (⊥ b)", "relative_intensity": 17, "raman_active": false, "kinetic_energy": "Ca 70%, O 26%"}, {"frequency_cm-1": 220, "symmetry": "Ag", "relative_intensity": null, "raman_active": true, "kinetic_energy": "Ca 91%"}, {"frequency_cm-1": 222, "symmetry": "Bg", "relative_intensity": null, "raman_active": true, "kinetic_energy": "Ca 91%"}, {"frequency_cm-1": 224, "symmetry": "Bu (⊥ b)", "relative_intensity": 2, "raman_active": false, "kinetic_energy": "Ca 77%, O 20%"}, {"frequency_cm-1": 228, "symmetry": "Au (∥ b)", "relative_intensity": 1, "raman_active": false, "kinetic_energy": "Ca 54%, O 34%"}, {"frequency_cm-1": 235, "symmetry": "Bg", "relative_intensity": null, "raman_active": true, "kinetic_energy": "Ca 47%, O 47%"}, {"frequency_cm-1": 236, "symmetry": "Ag", "relative_intensity": null, "raman_active": true, "kinetic_energy": "O 59%, Ca 36%"}, {"frequency_cm-1": 237, "symmetry": "Bu (⊥ b)", "relative_intensity": 0, "raman_active": false, "kinetic_energy": "Ca 61%, O 32%"}, {"frequency_cm-1": 242, "symmetry": "Bg", "relative_intensity": null, "raman_active": true, "kinetic_energy": "O 62%, Ca 35%"}, {"frequency_cm-1": 243, "symmetry": "Au (∥ b)", "relative_intensity": 4, "raman_active": false, "kinetic_energy": "Ca 54%, O 35%"}, {"frequency_cm-1": 246, "symmetry": "Ag", "relative_intensity": null, "raman_active": true, "kinetic_energy": "O 73%, Ca 22%"}, {"frequency_cm-1": 246, "symmetry": "Au (∥ b)", "relative_intensity": 19, "raman_active": false, "kinetic_energy": "Ca 54%, O 33%"}, {"frequency_cm-1": 248, "symmetry": "Bu (⊥ b)", "relative_intensity": 43, "raman_active": false, "kinetic_energy": "Ca 48%, O 41%"}, {"frequency_cm-1": 252, "symmetry": "Bg", "relative_intensity": null, "raman_active": true, "kinetic_energy": "Ca 62%, O 33%"}, {"frequency_cm-1": 253, "symmetry": "Ag", "relative_intensity": null, "raman_active": true, "kinetic_energy": "Ca 47%, O 39%"}, {"frequency_cm-1": 262, "symmetry": "Bg", "relative_intensity": null, "raman_active": true, "kinetic_energy": "O 55%, Ca 40%"}, {"frequency_cm-1": 263, "symmetry": "Bu (⊥ b)", "relative_intensity": 5, "raman_active": false, "kinetic_energy": "O 79%"}, {"frequency_cm-1": 265, "symmetry": "Ag", "relative_intensity": null, "raman_active": true, "kinetic_energy": "O 61%, Si 18%"}, {"frequency_cm-1": 273, "symmetry": "Bg", "relative_intensity": null, "raman_active": true, "kinetic_energy": "O 78%"}, {"frequency_cm-1": 277, "symmetry": "Au (∥ b)", "relative_intensity": 0, "raman_active": false, "kinetic_energy": "O 78%"}, {"frequency_cm-1": 283, "symmetry": "Ag", "relative_intensity": null, "raman_active": true, "kinetic_energy": "O 81%"}, {"frequency_cm-1": 285, "symmetry": "Au (∥ b)", "relative_intensity": 0, "raman_active": false, "kinetic_energy": "Ca 45%, O 29%, Si 15%"}, {"frequency_cm-1": 289, "symmetry": "Ag", "relative_intensity": null, "raman_active": true, "kinetic_energy": "Ca 66%, O 31%"}, {"frequency_cm-1": 295, "symmetry": "Bu (⊥ b)", "relative_intensity": 43, "raman_active": false, "kinetic_energy": "Ca 65%, O 24%"}, {"frequency_cm-1": 334, "symmetry": "Bu (⊥ b)", "relative_intensity": 0, "raman_active": false, "kinetic_energy": "O 99%", "motion": "bends SiO₆ groups"}, {"frequency_cm-1": 334, "symmetry": "Au (∥ b)", "relative_intensity": 0, "raman_active": false, "kinetic_energy": "O 98%", "motion": "bends SiO₆ groups"}, {"frequency_cm-1": 341, "symmetry": "Bg", "relative_intensity": null, "raman_active": true, "kinetic_energy": "Ca 50%, Al 22%, O 16%"}, {"frequency_cm-1": 343, "symmetry": "Bu (⊥ b)", "relative_intensity": 3, "raman_active": false, "kinetic_energy": "Si 46%, O 41%"}, {"frequency_cm-1": 370, "symmetry": "Au (∥ b)", "relative_intensity": 0, "raman_active": false, "kinetic_energy": "O 44%, Si 28%, Ca 18%"}, {"frequency_cm-1": 377, "symmetry": "Bu (⊥ b)", "relative_intensity": 1, "raman_active": false, "kinetic_energy": "O 96%"}, {"frequency_cm-1": 377, "symmetry": "Au (∥ b)", "relative_intensity": 2, "raman_active": false, "kinetic_energy": "O 95%"}, {"frequency_cm-1": 382, "symmetry": "Ag", "relative_intensity": null, "raman_active": true, "kinetic_energy": "O 88%", "motion": "bends SiO₄ groups"}, {"frequency_cm-1": 385, "symmetry": "Bg", "relative_intensity": null, "raman_active": true, "kinetic_energy": "O 86%", "motion": "bends SiO₄ groups"}, {"frequency_cm-1": 390, "symmetry": "Bu (⊥ b)", "relative_intensity": 11, "raman_active": false, "kinetic_energy": "O 92%"}, {"frequency_cm-1": 391, "symmetry": "Au (∥ b)", "relative_intensity": 2, "raman_active": false, "kinetic_energy": "O 95%"}, {"frequency_cm-1": 391, "symmetry": "Bg", "relative_intensity": null, "raman_active": true, "kinetic_energy": "O 78%, Al 18%", "motion": "bends SiO₄ groups"}, {"frequency_cm-1": 396, "symmetry": "Ag", "relative_intensity": null, "raman_active": true, "kinetic_energy": "O 80%, Al 17%", "motion": "bends SiO₄ groups"}, {"frequency_cm-1": 416, "symmetry": "Bu (⊥ b)", "relative_intensity": 82, "raman_active": false, "kinetic_energy": "O 52%, Al 41%"}, {"frequency_cm-1": 417, "symmetry": "Au (∥ b)", "relative_intensity": 61, "raman_active": false, "kinetic_energy": "O 53%, Al 39%"}, {"frequency_cm-1": 420, "symmetry": "Au (∥ b)", "relative_intensity": 7, "raman_active": false, "kinetic_energy": "Al 56%, O 36%", "motion": "stretches Al–O"}, {"frequency_cm-1": 422, "symmetry": "Bu (⊥ b)", "relative_intensity": 3, "raman_active": false, "kinetic_energy": "Al 47%, O 46%"}, {"frequency_cm-1": 426, "symmetry": "Au (∥ b)", "relative_intensity": 26, "raman_active": false, "kinetic_energy": "O 78%, Al 15%"}, {"frequency_cm-1": 428, "symmetry": "Bu (⊥ b)", "relative_intensity": 11, "raman_active": false, "kinetic_energy": "O 75%, Al 17%"}, {"frequency_cm-1": 435, "symmetry": "Ag", "relative_intensity": null, "raman_active": true, "kinetic_energy": "Al 65%, O 30%", "motion": "stretches Al–O"}, {"frequency_cm-1": 437, "symmetry": "Bu (⊥ b)", "relative_intensity": 20, "raman_active": false, "kinetic_energy": "O 81%"}, {"frequency_cm-1": 437, "symmetry": "Bg", "relative_intensity": null, "raman_active": true, "kinetic_energy": "Al 65%, O 30%", "motion": "stretches Al–O"}, {"frequency_cm-1": 440, "symmetry": "Au (∥ b)", "relative_intensity": 18, "raman_active": false, "kinetic_energy": "O 85%"}, {"frequency_cm-1": 443, "symmetry": "Ag", "relative_intensity": null, "raman_active": true, "kinetic_energy": "Al 54%, O 37%"}, {"frequency_cm-1": 447, "symmetry": "Bg", "relative_intensity": null, "raman_active": true, "kinetic_energy": "Al 53%, O 43%"}, {"frequency_cm-1": 457, "symmetry": "Ag", "relative_intensity": null, "raman_active": true, "kinetic_energy": "Al 45%, O 42%"}, {"frequency_cm-1": 462, "symmetry": "Bg", "relative_intensity": null, "raman_active": true, "kinetic_energy": "O 46%, Al 29%, Si 17%"}, {"frequency_cm-1": 476, "symmetry": "Bu (⊥ b)", "relative_intensity": 100, "raman_active": false, "kinetic_energy": "Al 51%, O 36%"}, {"frequency_cm-1": 476, "symmetry": "Bg", "relative_intensity": null, "raman_active": true, "kinetic_energy": "O 77%, Si 17%"}, {"frequency_cm-1": 484, "symmetry": "Ag", "relative_intensity": null, "raman_active": true, "kinetic_energy": "O 87%"}, {"frequency_cm-1": 488, "symmetry": "Ag", "relative_intensity": null, "raman_active": true, "kinetic_energy": "O 81%, Si 16%"}, {"frequency_cm-1": 496, "symmetry": "Bg", "relative_intensity": null, "raman_active": true, "kinetic_energy": "O 85%"}, {"frequency_cm-1": 505, "symmetry": "Au (∥ b)", "relative_intensity": 0, "raman_active": false, "kinetic_energy": "Al 39%, Si 32%, O 28%"}, {"frequency_cm-1": 514, "symmetry": "Bu (⊥ b)", "relative_intensity": 4, "raman_active": false, "kinetic_energy": "Si 42%, O 34%, Al 20%"}, {"frequency_cm-1": 518, "symmetry": "Bu (⊥ b)", "relative_intensity": 8, "raman_active": false, "kinetic_energy": "O 49%, Si 37%", "motion": "bends SiO₄ groups"}, {"frequency_cm-1": 519, "symmetry": "Au (∥ b)", "relative_intensity": 0, "raman_active": false, "kinetic_energy": "Si 52%, O 37%"}, {"frequency_cm-1": 525, "symmetry": "Au (∥ b)", "relative_intensity": 5, "raman_active": false, "kinetic_energy": "Si 46%, O 37%, Al 16%"}, {"frequency_cm-1": 527, "symmetry": "Bu (⊥ b)", "relative_intensity": 2, "raman_active": false, "kinetic_energy": "Si 54%, O 39%"}, {"frequency_cm-1": 528, "symmetry": "Ag", "relative_intensity": null, "raman_active": true, "kinetic_energy": "O 85%", "motion": "bends SiO₆ groups"}, {"frequency_cm-1": 531, "symmetry": "Bg", "relative_intensity": null, "raman_active": true, "kinetic_energy": "O 85%"}, {"frequency_cm-1": 535, "symmetry": "Bg", "relative_intensity": null, "raman_active": true, "kinetic_energy": "O 86%"}, {"frequency_cm-1": 536, "symmetry": "Bu (⊥ b)", "relative_intensity": 0, "raman_active": false, "kinetic_energy": "O 62%, Si 32%", "motion": "bends SiO₄ groups"}, {"frequency_cm-1": 537, "symmetry": "Ag", "relative_intensity": null, "raman_active": true, "kinetic_energy": "O 90%", "motion": "bends SiO₆ groups"}, {"frequency_cm-1": 537, "symmetry": "Au (∥ b)", "relative_intensity": 0, "raman_active": false, "kinetic_energy": "O 63%, Si 34%", "motion": "bends SiO₄ groups"}, {"frequency_cm-1": 543, "symmetry": "Bg", "relative_intensity": null, "raman_active": true, "kinetic_energy": "O 89%", "motion": "bends SiO₄ groups"}, {"frequency_cm-1": 552, "symmetry": "Bu (⊥ b)", "relative_intensity": 2, "raman_active": false, "kinetic_energy": "Si 72%, O 15%"}, {"frequency_cm-1": 553, "symmetry": "Au (∥ b)", "relative_intensity": 11, "raman_active": false, "kinetic_energy": "Si 72%"}, {"frequency_cm-1": 555, "symmetry": "Bg", "relative_intensity": null, "raman_active": true, "kinetic_energy": "O 80%", "motion": "stretches Al–O"}, {"frequency_cm-1": 558, "symmetry": "Ag", "relative_intensity": null, "raman_active": true, "kinetic_energy": "O 75%, Si 18%", "motion": "stretches Al–O"}, {"frequency_cm-1": 561, "symmetry": "Ag", "relative_intensity": null, "raman_active": true, "kinetic_energy": "O 86%"}, {"frequency_cm-1": 564, "symmetry": "Ag", "relative_intensity": null, "raman_active": true, "kinetic_energy": "O 81%"}, {"frequency_cm-1": 565, "symmetry": "Bg", "relative_intensity": null, "raman_active": true, "kinetic_energy": "O 79%", "motion": "stretches Al–O"}, {"frequency_cm-1": 597, "symmetry": "Au (∥ b)", "relative_intensity": 0, "raman_active": false, "kinetic_energy": "O 60%, Al 18%", "motion": "bends SiO₄ groups"}, {"frequency_cm-1": 610, "symmetry": "Bg", "relative_intensity": null, "raman_active": true, "kinetic_energy": "O 73%, Al 22%", "motion": "bends SiO₆ groups"}, {"frequency_cm-1": 615, "symmetry": "Ag", "relative_intensity": null, "raman_active": true, "kinetic_energy": "O 73%, Al 19%"}, {"frequency_cm-1": 634, "symmetry": "Bu (⊥ b)", "relative_intensity": 14, "raman_active": false, "kinetic_energy": "O 58%, Si 34%", "motion": "bends SiO₆ groups"}, {"frequency_cm-1": 649, "symmetry": "Au (∥ b)", "relative_intensity": 4, "raman_active": false, "kinetic_energy": "O 91%", "motion": "bends SiO₆ groups"}, {"frequency_cm-1": 651, "symmetry": "Bu (⊥ b)", "relative_intensity": 4, "raman_active": false, "kinetic_energy": "O 90%", "motion": "bends SiO₆ groups"}, {"frequency_cm-1": 660, "symmetry": "Au (∥ b)", "relative_intensity": 0, "raman_active": false, "kinetic_energy": "O 79%, Si 18%", "motion": "bends SiO₆ groups"}, {"frequency_cm-1": 666, "symmetry": "Bu (⊥ b)", "relative_intensity": 5, "raman_active": false, "kinetic_energy": "O 93%", "motion": "stretches Al–O"}, {"frequency_cm-1": 666, "symmetry": "Au (∥ b)", "relative_intensity": 8, "raman_active": false, "kinetic_energy": "O 93%", "motion": "stretches Al–O"}, {"frequency_cm-1": 763, "symmetry": "Bu (⊥ b)", "relative_intensity": 55, "raman_active": false, "kinetic_energy": "O 84%", "motion": "stretches Si–O antisymmetrically"}, {"frequency_cm-1": 833, "symmetry": "Au (∥ b)", "relative_intensity": 0, "raman_active": false, "kinetic_energy": "O 70%, Si 22%", "motion": "stretches Si–O antisymmetrically"}, {"frequency_cm-1": 837, "symmetry": "Bg", "relative_intensity": null, "raman_active": true, "kinetic_energy": "O 93%", "motion": "stretches Si–O symmetrically"}, {"frequency_cm-1": 838, "symmetry": "Ag", "relative_intensity": null, "raman_active": true, "kinetic_energy": "O 93%", "motion": "stretches Si–O symmetrically"}, {"frequency_cm-1": 888, "symmetry": "Ag", "relative_intensity": null, "raman_active": true, "kinetic_energy": "O 67%, Si 33%", "motion": "stretches Si–O antisymmetrically"}, {"frequency_cm-1": 888, "symmetry": "Au (∥ b)", "relative_intensity": 55, "raman_active": false, "kinetic_energy": "O 67%, Si 33%", "motion": "stretches Si–O antisymmetrically"}, {"frequency_cm-1": 889, "symmetry": "Bu (⊥ b)", "relative_intensity": 24, "raman_active": false, "kinetic_energy": "O 66%, Si 34%", "motion": "stretches Si–O antisymmetrically"}, {"frequency_cm-1": 889, "symmetry": "Bg", "relative_intensity": null, "raman_active": true, "kinetic_energy": "O 66%, Si 34%", "motion": "stretches Si–O antisymmetrically"}, {"frequency_cm-1": 895, "symmetry": "Ag", "relative_intensity": null, "raman_active": true, "kinetic_energy": "O 63%, Si 37%", "motion": "stretches Si–O antisymmetrically"}, {"frequency_cm-1": 896, "symmetry": "Bg", "relative_intensity": null, "raman_active": true, "kinetic_energy": "O 62%, Si 38%", "motion": "stretches Si–O antisymmetrically"}, {"frequency_cm-1": 896, "symmetry": "Bu (⊥ b)", "relative_intensity": 54, "raman_active": false, "kinetic_energy": "O 62%, Si 38%", "motion": "stretches Si–O antisymmetrically"}, {"frequency_cm-1": 896, "symmetry": "Au (∥ b)", "relative_intensity": 13, "raman_active": false, "kinetic_energy": "O 63%, Si 37%", "motion": "stretches Si–O antisymmetrically"}, {"frequency_cm-1": 942, "symmetry": "Bu (⊥ b)", "relative_intensity": 2, "raman_active": false, "kinetic_energy": "O 98%", "motion": "stretches Si–O symmetrically"}, {"frequency_cm-1": 944, "symmetry": "Bg", "relative_intensity": null, "raman_active": true, "kinetic_energy": "O 97%", "motion": "stretches Si–O symmetrically"}, {"frequency_cm-1": 946, "symmetry": "Ag", "relative_intensity": null, "raman_active": true, "kinetic_energy": "O 96%", "motion": "stretches Si–O symmetrically"}, {"frequency_cm-1": 946, "symmetry": "Au (∥ b)", "relative_intensity": 6, "raman_active": false, "kinetic_energy": "O 96%", "motion": "stretches Si–O symmetrically"}, {"frequency_cm-1": 1056, "symmetry": "Ag", "relative_intensity": null, "raman_active": true, "kinetic_energy": "O 56%, Si 44%", "motion": "stretches Si–O antisymmetrically"}, {"frequency_cm-1": 1056, "symmetry": "Au (∥ b)", "relative_intensity": 2, "raman_active": false, "kinetic_energy": "O 56%, Si 44%", "motion": "stretches Si–O antisymmetrically"}, {"frequency_cm-1": 1092, "symmetry": "Bu (⊥ b)", "relative_intensity": 55, "raman_active": false, "kinetic_energy": "O 60%, Si 40%", "motion": "stretches Si–O antisymmetrically"}, {"frequency_cm-1": 1139, "symmetry": "Bg", "relative_intensity": null, "raman_active": true, "kinetic_energy": "O 59%, Si 40%", "motion": "stretches Si–O antisymmetrically"}]}, "ground_state": {"method": "r²SCAN", "program": "dft", "energy_above_hull_meV_per_atom": 57, "magnetic_order": "none"}, "notes_on_the_results": {"notes": ["The second strongest line, at 416 cm⁻¹, is 82% as strong as the strongest, so a small error could make them change places.", "The Born charges, as means over directions and each element's atoms, are 2.49 for Ca, 3.18 for Al, 3.34 for Si and −2.06 for O. A line's dipole needn't follow from the mean Born charges, since their principal values run from −2.72 to −1.44 for O."]}, "run_times": {"this_property": ["r²SCAN DFPT Γ-point phonons, permittivity and Born charges with their ground state (48 atoms, 25 k-points, further k-points of its own for the field's response): 2.1 min on 16 vCPUs (AMD EPYC)."]}}